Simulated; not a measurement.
{"molecule": "Sc(OH)(OEt)2", "what": "How diethoxo(hydroxo)scandium ionises, takes up an electron and breaks into ions, in the gas", "formula": "C4H11O3Sc", "ligands": {"OH": "hydroxo", "OEt": "ethoxo"}, "about": "Each species is calculated as one molecule in vacuum, in its lowest form found. Molecules are chosen to fill series, and some have never been made.", "series": ["The ions of M(OH)(OEt)2, in the gas", "The ions of Sc(OEt)2X, in the gas", "The ions of Sc(OH)X2, in the gas", "The ions of Sc(OH)₃₋ₙ(OEt)ₙ, in the gas", "Ions by the loss of OH from M(OH)(OEt)2, in the gas", "Ions by the loss of X from Sc(OEt)2X, in the gas", "Ions by the loss of OH from Sc(OH)X2, in the gas", "Ions by the loss of OEt from M(OH)(OEt)2, in the gas", "Ions by the loss of OEt from Sc(OEt)2X, in the gas", "Ions by the loss of X from Sc(OH)X2, in the gas"], "method": {"program": "PySCF 2.15.1, with density fitting. Our own code converges most of its orbitals, by direct minimisation, moves the atoms, and does some of its sums in a faster order.", "structures": "Relaxed in ωB97X-D3(BJ) and def2-TZVP (def2-SVP on C and H past 12 atoms), with core potentials beyond Kr, and with diffuse s and p functions for an anion. Differences of its forces gave the harmonic vibrations. Hirshfeld's charges and spins rest on spherical, spin-restricted Hartree–Fock atoms in their ground configurations, with fractional fillings.", "search": "A neutral's shapes, conformers and spins were searched with the learned potential OrbMol-v2, and then with DFT. Each ion was relaxed in its likely spins, first in def2-SVP, from the neutral's structure, from forms that the potential proposed and, with up to 8 atoms, from stretched and bent ones. It's the lowest form that any start reached, even if its bonds changed. Other isomers weren't searched for, and may lie lower.", "energies": "Differences of single points on those structures, with all electrons and scalar relativity (X2C), in x2c-TZVPPall with diffuse s, p and d functions (on H, x2c-TZVPall with a diffuse s). Each electronic state is the lowest found in ωB97X-D3(BJ), and the other methods start from it. Open shells are unrestricted, and so is a singlet where that was found to lower it. The main method is ωB97M-V, whose VV10 term is added after convergence, and B2GP-PLYP is a double hybrid. Each species has the spin that is lowest in ωB97M-V, unless all three other functionals put another lower. PBE0, and r²SCAN more so, tend to spread a hole or an extra electron too widely, which makes such ions too stable. An anion counts only if it holds its electron, in ωB97M-V and at its own structure, since the energy of one that doesn't depends on the basis.", "CCSD(T)": "On BHandHLYP's determinant of the same state, in x2c-QZVPPall with diffuse s to f functions (on H, x2c-TZVPPall with diffuse s and p). The empty orbitals are cut to the natural ones with fillings over about 10⁻⁴, and MP2 adds the rest. The valence is correlated, with the outer core of groups 1 to 12 and the filled d shell of groups 13 and 14. It isn't extrapolated to a complete basis.", "shared_terms": "Every method's value includes the same spin–orbit shift, from two-component X2C with Boettger's screening, in a split-valence basis, with 30% exact and 70% non-collinear Slater exchange, whose spin part is scaled where a transition metal's spin would otherwise change. In tests that scaling itself lowered a state by up to 0.14 eV (2% of an ionisation energy), and which states had it isn't recorded. The shift can also miss much of a degenerate level's lowering, which matters most in small radicals of heavy metals. Adiabatic values and thresholds are for 0 K, with the same unscaled zero-point energies. Vertical ones have none. An affinity is positive where the anion lies below the neutral.", "neutrals_whose_search_was_refined_in_PBE0-D3(BJ)_in_dft": ["Sc(OH)(OEt)2", "Sc(OEt)2", "OH", "OEt"]}, "checks_against_measurements": ["On 24 measured vertical ionisation energies of transition metals' compounds (d⁰ and d¹⁰ halides and oxides, metallocenes and two carbonyls), ωB97M-V is off by a mean of 0.22 eV (2.3%), which passes the limit of 5% that was set beforehand, as do its trends. It had no case like this one, so this counts as unchecked.", "On 23 measured adiabatic ionisation energies of transition metals' compounds (small oxides, carbonyls, Cp compounds and three monofluorides), ωB97M-V is off by a mean of 0.22 eV (2.9%), which passes the limit of 5% that was set beforehand, as do its trends. It had no case like this one, so this counts as unchecked.", "On 36 measured adiabatic electron affinities of transition metals' compounds (mostly oxides and carbonyls, with only two halides), ωB97M-V is off by a mean of 0.20 eV (9.8%), which passes the limit of 12% that was set beforehand, as do its trends. It had no case like this one, so this counts as unchecked.", "On 14 measured vertical detachment energies (two thirds of them of metal halides' closed-shell anions), ωB97M-V is off by a mean of 0.13 eV (2.7%), but that is too few to judge. It gave no value for 1 more. Its mean signed error is -2.0%, and its largest is 0.22 eV. Its differences between related molecules are 17% off, and 5 of the 5 that are clearly not zero have the right sign. The other methods' mean errors are PBE0-D3(BJ) 11.1% on 14, r²SCAN-D4 15.0% on 14, B2GP-PLYP-D3(BJ) 5.4% on 14, CCSD(T) 1.2% on 14.", "On 16 measured thresholds of dissociative ionisation (of halomethanes, three hydrides and three carbonyls), ωB97M-V is off by a mean of 0.25 eV (2.1%), which passes the limit of 3% that was set beforehand, as do its trends. It had no case like this one, so this counts as unchecked.", "Vertical affinities and the other thresholds have no check of their own."], "check_of_the_search": "120 of these molecules, of up to 25 atoms, were drawn at random and calculated again from other starts, with twice the search. Of 63 main-group ones, 59 kept their ionisation energies and adiabatic affinity within 0.05 eV (about 0.5% of an ionisation energy), and in 1 a value changed by over 0.2 eV or only one search found the ion. Of 57 with a transition metal, 54 kept their ionisation energies and adiabatic affinity within 0.05 eV (about 0.5% of an ionisation energy), and in none a value changed by over 0.2 eV or only one search found the ion.", "check_in_a_second_code": "Psi4 1.11 repeated ωB97M-V's single points for 56 small molecules drawn at random, from its own first guess and with no search for the electronic state. Of 99 adiabatic ionisation energies and affinities, 88 agree within 0.02 eV (about 0.2% of an ionisation energy, or 1% of an affinity), and 9 differ by over 0.1 eV. In 8 of those Psi4's total energies are the higher, as they would be if it stopped in a higher state. The median difference is 0.3 meV. ", "doubts": ["Some of these results are doubtful; see the notes after them."], "ionisation": {"vertical_ionisation_energy": {"eV": {"ωB97M-V": 9.59, "PBE0-D3(BJ)": 9.05, "r²SCAN-D4": 8.65, "B2GP-PLYP-D3(BJ)": 9.71, "CCSD(T)": 9.65}, "agreement": "They agree on its sign, and span 1.06 eV (11% of ωB97M-V's).", "of_which_eV": {"spin–orbit": 0.0}}, "adiabatic_ionisation_energy": {"eV": {"ωB97M-V": 8.81, "PBE0-D3(BJ)": 8.63, "r²SCAN-D4": 8.47, "B2GP-PLYP-D3(BJ)": 8.94, "CCSD(T)": 9.02}, "agreement": "They agree on its sign, and span 0.55 eV (6% of ωB97M-V's).", "of_which_eV": {"zero-point": -0.06, "spin–orbit": 0.0}}, "the_ion's_relaxation_from_the_neutral's_structure_in_ωB97M-V_eV": -0.73, "the_orbital_that_is_emptied_in_ωB97M-V": {"percent_on": {"O 2p": 75, "C 2p": 14, "H 1s": 6}, "rms_radius_Å": 2.2, "without_that_electron_it_is_a": "doublet"}}, "attachment": {"adiabatic_electron_affinity": {"eV": {"ωB97M-V": 0.18, "PBE0-D3(BJ)": 0.34, "r²SCAN-D4": 0.39, "B2GP-PLYP-D3(BJ)": 0.22, "CCSD(T)": 0.28}, "agreement": "They agree on its sign, and span 0.21 eV (117% of ωB97M-V's).", "of_which_eV": {"zero-point": 0.06, "spin–orbit": 0.0}}, "anion's_vertical_detachment_energy": {"eV": {"ωB97M-V": 0.47, "PBE0-D3(BJ)": 0.61, "r²SCAN-D4": 0.61, "B2GP-PLYP-D3(BJ)": 0.54, "CCSD(T)": 0.6}, "agreement": "They agree on its sign, and span 0.14 eV (30% of ωB97M-V's).", "of_which_eV": {"spin–orbit": 0.0}}, "the_extra_electron's_orbital_in_the_relaxed_anion_in_ωB97M-V": {"percent_on": {"Sc 4s": 40, "Sc 3d": 28, "beyond the free atoms' filled and partly filled shells": 29}, "rms_radius_Å": 2.6, "without_that_electron_it_is_a": "singlet"}, "notes": ["At the neutral's structure, Sc(OH)(OEt)2⁻ isn't bound in these calculations, so no vertical affinity is given."]}, "breaking": {"a_threshold_is": "The least energy that an electron has to bring, for two parts at rest in their lowest forms. An ion can appear later than that, since no barrier or rate of breaking is calculated, and attachment happens only at the molecule's resonances, which aren't calculated either. A negative threshold means that the step gives out energy. To break a bond into neutrals or an ion pair, an electron usually has to excite the molecule first, which can take several eV more than the energy given. Only the breaks that are listed were calculated, and another, such as one within a ligand or the loss of H2 or HX, may need less.", "breaks": [{"parts": [{"species": "Sc(OEt)2", "name": "diethoxoscandium", "spins": {"Sc(OEt)2": "doublet", "Sc(OEt)2⁺": "singlet", "Sc(OEt)2⁻": "singlet"}, "in_ωB97M-V_eV": {"adiabatic ionisation energy": 5.58, "adiabatic electron affinity": 0.67}}, {"species": "OH", "name": "hydroxyl radical", "spins": {"OH": "doublet", "OH⁺": "triplet", "OH⁻": "singlet"}, "in_ωB97M-V_eV": {"adiabatic ionisation energy": 12.98, "adiabatic electron affinity": 1.7}}], "thresholds": [{"bond dissociation energy at 0 K": "Sc(OH)(OEt)2 → Sc(OEt)2 + OH", "eV": {"ωB97M-V": 5.4, "PBE0-D3(BJ)": 5.21, "r²SCAN-D4": 5.26, "B2GP-PLYP-D3(BJ)": 5.41, "CCSD(T)": 5.49}, "agreement": "They agree on its sign, and span 0.28 eV (5% of ωB97M-V's).", "of_which_eV": {"zero-point": -0.1, "spin–orbit": 0.0}}, {"dissociative ionisation": "e⁻ + Sc(OH)(OEt)2 → Sc(OEt)2⁺ + OH + 2 e⁻", "eV": {"ωB97M-V": 10.98, "PBE0-D3(BJ)": 10.81, "r²SCAN-D4": 10.77, "B2GP-PLYP-D3(BJ)": 11.01, "CCSD(T)": 11.14}, "agreement": "They agree on its sign, and span 0.37 eV (3% of ωB97M-V's).", "of_which_eV": {"zero-point": -0.07, "spin–orbit": 0.0}, "dissociation_energy_of_Sc(OH)(OEt)2⁺_into_these_in_ωB97M-V_eV": 2.17}, {"dissociative ionisation": "e⁻ + Sc(OH)(OEt)2 → Sc(OEt)2 + OH⁺ + 2 e⁻", "eV": {"ωB97M-V": 18.37, "PBE0-D3(BJ)": 18.16, "r²SCAN-D4": 18.25, "B2GP-PLYP-D3(BJ)": 18.34, "CCSD(T)": 18.41}, "agreement": "They agree on its sign, and span 0.25 eV (1% of ωB97M-V's).", "of_which_eV": {"zero-point": -0.14, "spin–orbit": 0.0}, "dissociation_energy_of_Sc(OH)(OEt)2⁺_into_these_in_ωB97M-V_eV": 9.56}, {"dissociative attachment": "e⁻ + Sc(OH)(OEt)2 → Sc(OEt)2⁻ + OH", "eV": {"ωB97M-V": 4.72, "PBE0-D3(BJ)": 4.64, "r²SCAN-D4": 4.76, "B2GP-PLYP-D3(BJ)": 4.78, "CCSD(T)": 4.66}, "agreement": "They agree on its sign, and span 0.14 eV (3% of ωB97M-V's).", "of_which_eV": {"zero-point": -0.15, "spin–orbit": 0.0}, "dissociation_energy_of_Sc(OH)(OEt)2⁻_into_these_in_ωB97M-V_eV": 4.9}, {"dissociative attachment": "e⁻ + Sc(OH)(OEt)2 → Sc(OEt)2 + OH⁻", "eV": {"ωB97M-V": 3.69, "PBE0-D3(BJ)": 3.63, "r²SCAN-D4": 3.65, "B2GP-PLYP-D3(BJ)": 3.67, "CCSD(T)": 3.71}, "agreement": "They agree on its sign, and span 0.08 eV (2% of ωB97M-V's).", "of_which_eV": {"zero-point": -0.1, "spin–orbit": 0.0}, "dissociation_energy_of_Sc(OH)(OEt)2⁻_into_these_in_ωB97M-V_eV": 3.87}, {"ion pair": "e⁻ + Sc(OH)(OEt)2 → Sc(OEt)2⁺ + OH⁻ + e⁻", "eV": {"ωB97M-V": 9.28, "PBE0-D3(BJ)": 9.23, "r²SCAN-D4": 9.15, "B2GP-PLYP-D3(BJ)": 9.28, "CCSD(T)": 9.36}, "agreement": "They agree on its sign, and span 0.21 eV (2% of ωB97M-V's).", "of_which_eV": {"zero-point": -0.07, "spin–orbit": 0.0}}]}, {"parts": [{"species": "Sc(OH)(OEt)", "name": "ethoxo(hydroxo)scandium", "spins": {"Sc(OH)(OEt)": "doublet", "Sc(OH)(OEt)⁺": "singlet", "Sc(OH)(OEt)⁻": "singlet"}, "in_ωB97M-V_eV": {"adiabatic ionisation energy": 5.75, "adiabatic electron affinity": 0.65}}, {"species": "OEt", "name": "ethoxyl radical", "spins": {"OEt": "doublet", "OEt⁺": "singlet", "OEt⁻": "singlet"}, "in_ωB97M-V_eV": {"adiabatic ionisation energy, to OEt⁺ (rearranged)": 6.28, "adiabatic electron affinity": 1.55}, "notes": ["OEt⁺ has 1 stretched or broken C–H bond (1.89 Å) and 1 new O–H contact at a bonding distance (0.98 Å).", "In the search's def2-SVP, the lowest form with the neutral's bonds is a triplet 3.9 eV higher, which may not be a minimum."]}], "thresholds": [{"bond dissociation energy at 0 K": "Sc(OH)(OEt)2 → Sc(OH)(OEt) + OEt", "eV": {"ωB97M-V": 4.83, "PBE0-D3(BJ)": 4.65, "r²SCAN-D4": 4.68, "B2GP-PLYP-D3(BJ)": 4.94, "CCSD(T)": 5.06}, "agreement": "They agree on its sign, and span 0.41 eV (8% of ωB97M-V's).", "of_which_eV": {"zero-point": -0.15, "spin–orbit": 0.0}}, {"dissociative ionisation": "e⁻ + Sc(OH)(OEt)2 → Sc(OH)(OEt)⁺ + OEt + 2 e⁻", "eV": {"ωB97M-V": 10.58, "PBE0-D3(BJ)": 10.43, "r²SCAN-D4": 10.35, "B2GP-PLYP-D3(BJ)": 10.74, "CCSD(T)": 10.89}, "agreement": "They agree on its sign, and span 0.54 eV (5% of ωB97M-V's).", "of_which_eV": {"zero-point": -0.12, "spin–orbit": 0.0}, "dissociation_energy_of_Sc(OH)(OEt)2⁺_into_these_in_ωB97M-V_eV": 1.77}, {"dissociative ionisation": "e⁻ + Sc(OH)(OEt)2 → Sc(OH)(OEt) + OEt⁺ (rearranged) + 2 e⁻", "eV": {"ωB97M-V": 11.11, "PBE0-D3(BJ)": 11.06, "r²SCAN-D4": 11.12, "B2GP-PLYP-D3(BJ)": 11.23, "CCSD(T)": 11.37}, "agreement": "They agree on its sign, and span 0.31 eV (3% of ωB97M-V's).", "of_which_eV": {"zero-point": -0.03, "spin–orbit": 0.0}, "dissociation_energy_of_Sc(OH)(OEt)2⁺_into_these_in_ωB97M-V_eV": 2.3}, {"dissociative attachment": "e⁻ + Sc(OH)(OEt)2 → Sc(OH)(OEt)⁻ + OEt", "eV": {"ωB97M-V": 4.18, "PBE0-D3(BJ)": 4.1, "r²SCAN-D4": 4.2, "B2GP-PLYP-D3(BJ)": 4.31, "CCSD(T)": 4.24}, "agreement": "They agree on its sign, and span 0.21 eV (5% of ωB97M-V's).", "of_which_eV": {"zero-point": -0.2, "spin–orbit": 0.0}, "dissociation_energy_of_Sc(OH)(OEt)2⁻_into_these_in_ωB97M-V_eV": 4.35}, {"dissociative attachment": "e⁻ + Sc(OH)(OEt)2 → Sc(OH)(OEt) + OEt⁻", "eV": {"ωB97M-V": 3.28, "PBE0-D3(BJ)": 3.19, "r²SCAN-D4": 3.18, "B2GP-PLYP-D3(BJ)": 3.33, "CCSD(T)": 3.4}, "agreement": "They agree on its sign, and span 0.22 eV (7% of ωB97M-V's).", "of_which_eV": {"zero-point": -0.14, "spin–orbit": 0.0}, "dissociation_energy_of_Sc(OH)(OEt)2⁻_into_these_in_ωB97M-V_eV": 3.46}, {"ion pair": "e⁻ + Sc(OH)(OEt)2 → Sc(OH)(OEt)⁺ + OEt⁻ + e⁻", "eV": {"ωB97M-V": 9.04, "PBE0-D3(BJ)": 8.97, "r²SCAN-D4": 8.86, "B2GP-PLYP-D3(BJ)": 9.13, "CCSD(T)": 9.24}, "agreement": "They agree on its sign, and span 0.38 eV (4% of ωB97M-V's).", "of_which_eV": {"zero-point": -0.11, "spin–orbit": 0.0}}]}], "notes": ["In ωB97M-V the lowest dissociative ionisation here is e⁻ + Sc(OH)(OEt)2 → Sc(OH)(OEt)⁺ + OEt + 2 e⁻, at 10.58 eV. It's the lowest in the other methods too.", "In ωB97M-V the lowest dissociative attachment here is e⁻ + Sc(OH)(OEt)2 → Sc(OH)(OEt) + OEt⁻, at 3.28 eV. It's the lowest in the other methods too."]}, "structures": [{"species": "Sc(OH)(OEt)2", "spin": "singlet", "in_ωB97X-D3(BJ)": {"parts": [{"part": "Sc", "count": 1, "Hirshfeld_charge_e": 0.82}, {"part": "OH", "count": 1, "distances_Å": {"Sc–O": 1.886}, "Hirshfeld_charge_e": -0.29}, {"part": "OEt", "count": 2, "distances_Å": {"Sc–O": 1.872}, "Hirshfeld_charge_e": -0.26}], "angles_degrees": {"O–Sc–O": [118, 121]}, "zero_point_energy_eV": 4.166, "atoms_Å": "Sc 0.000 0.000 0.000; O -0.144 -0.623 -1.775; H -0.225 -0.940 -2.672; C -1.727 0.392 3.523; C -2.168 -0.507 2.375; O -1.318 -0.390 1.271; H -0.707 0.131 3.848; H -2.403 0.291 4.388; H -1.723 1.448 3.208; H -3.202 -0.251 2.073; H -2.191 -1.562 2.711; C 2.013 2.146 2.627; C 2.391 1.870 1.177; O 1.446 1.059 0.542; H 2.763 2.790 3.116; H 1.943 1.204 3.194; H 1.035 2.649 2.683; H 2.486 2.826 0.626; H 3.384 1.382 1.134"}}, {"species": "Sc(OH)(OEt)2⁺", "spin": "doublet", "⟨S²⟩_in_ωB97M-V": 0.75, "starts_relaxed": {"by the learned potential": 37, "by DFT": 3}, "in_ωB97X-D3(BJ)": {"parts": [{"part": "Sc", "count": 1, "Hirshfeld_charge_e": 0.94, "Hirshfeld_spin": 0.01}, {"part": "OH", "count": 1, "distances_Å": {"Sc–O": 1.829}, "Hirshfeld_charge_e": -0.2, "Hirshfeld_spin": 0.01}, {"part": "OEt", "count": 1, "distances_Å": {"Sc–O": 2.155}, "Hirshfeld_charge_e": 0.38, "Hirshfeld_spin": 0.96}, {"part": "OEt", "count": 1, "distances_Å": {"Sc–O": 1.806}, "Hirshfeld_charge_e": -0.12, "Hirshfeld_spin": 0.02}], "angles_degrees": {"O–Sc–O": [108, 110, 123]}, "zero_point_energy_eV": 4.108, "atoms_Å": "Sc 0.000 0.000 0.000; O -1.501 1.031 -0.173; H -2.119 1.764 -0.225; C -0.893 -0.687 3.258; C -0.809 -1.946 2.426; O -0.454 -1.784 1.120; H 0.084 -0.179 3.290; H -1.184 -0.929 4.290; H -1.648 0.001 2.845; H -1.754 -2.552 2.401; H -0.117 -2.731 2.831; C 2.595 1.534 2.600; C 2.669 1.415 1.089; O 1.583 0.643 0.585; H 3.440 2.132 2.975; H 2.647 0.542 3.076; H 1.663 2.034 2.911; H 2.634 2.409 0.613; H 3.605 0.923 0.776"}}, {"species": "Sc(OH)(OEt)2⁻", "spin": "doublet", "⟨S²⟩_in_ωB97M-V": 0.75, "starts_relaxed": {"by the learned potential": 37, "by DFT": 3}, "in_ωB97X-D3(BJ)": {"parts": [{"part": "Sc", "count": 1, "Hirshfeld_charge_e": 0.15, "Hirshfeld_spin": 0.93}, {"part": "OH", "count": 1, "distances_Å": {"Sc–O": 1.953}, "Hirshfeld_charge_e": -0.36, "Hirshfeld_spin": 0.02}, {"part": "OEt", "count": 2, "distances_Å": {"Sc–O": 1.923}, "Hirshfeld_charge_e": -0.39, "Hirshfeld_spin": 0.03}], "angles_degrees": {"O–Sc–O": [112, 113]}, "zero_point_energy_eV": 4.106, "atoms_Å": "Sc 0.000 0.000 0.000; O -0.946 0.415 -1.658; H -0.636 0.810 -2.474; C -2.066 1.157 3.371; C -2.226 -0.018 2.402; O -1.170 -0.113 1.522; H -1.136 1.049 3.952; H -2.917 1.216 4.074; H -2.007 2.106 2.813; H -3.189 0.101 1.857; H -2.325 -0.954 2.995; C 1.754 2.141 2.484; C 2.331 1.937 1.082; O 1.523 1.151 0.285; H 2.419 2.766 3.108; H 1.613 1.168 2.982; H 0.767 2.626 2.425; H 2.489 2.936 0.614; H 3.343 1.485 1.176"}}], "notes_on_the_results": {"doubts": ["OEt keeps 1 imaginary mode, of up to 64i cm⁻¹, which pushing the atoms that way didn't remove."]}, "run_times": ["ωB97X-D3(BJ) relaxations of a neutral species, with its vibrations, and its single points in four functionals and with spin–orbit coupling, and its ions at that structure, its Hartree–Fock orbitals and its dipole in small fields, in PySCF, 2 runs (17 to 19 atoms): 892 to 1,158 s each on 8 vCPUs (Intel Xeon).", "CCSD(T) in a quadruple-zeta basis, in PySCF, 11 runs (17 to 19 atoms): 542 to 16,757 s each on 32 vCPUs (AMD EPYC, Intel Xeon).", "search over the ions' shapes, conformers and spins, with the learned potential OrbMol-v2, 4 runs (8 to 19 atoms): 68 to 103 s each on 4 vCPUs (AMD EPYC, Intel Xeon).", "ωB97X-D3(BJ) relaxations of a cation, with its vibrations, and its single points in four functionals and with spin–orbit coupling, in PySCF, 2 runs (17 to 19 atoms): 651 to 2,356 s each on 8 vCPUs (AMD EPYC).", "ωB97X-D3(BJ) relaxations of an anion, with its vibrations, and its single points in four functionals and with spin–orbit coupling, in PySCF, 2 runs (17 to 19 atoms): 1,575 to 1,671 s each on 8 vCPUs (AMD EPYC).", "ωB97X-D3(BJ) relaxations of a neutral species, with its vibrations, and its single points in four functionals and with spin–orbit coupling, and its ions at that structure, its Hartree–Fock orbitals and its dipole in small fields, in PySCF, 3 runs (2 to 11 atoms): 21 to 1,347 s each on 4 vCPUs (AMD EPYC).", "CCSD(T) in a quadruple-zeta basis, in PySCF, 6 runs (2 to 8 atoms): 8 to 244 s each on 4 vCPUs (AMD EPYC).", "ωB97X-D3(BJ) relaxations of a cation, with its vibrations, and its single points in four functionals and with spin–orbit coupling, in PySCF, 3 runs (2 to 11 atoms): 16 to 544 s each on 4 vCPUs (AMD EPYC).", "ωB97X-D3(BJ) relaxations of an anion, with its vibrations, and its single points in four functionals and with spin–orbit coupling, in PySCF, 3 runs (2 to 11 atoms): 16 to 1,457 s each on 4 vCPUs (AMD EPYC).", "search over shapes, conformers and spins, with the learned potential OrbMol-v2 (11 atoms): 34 s on 4 vCPUs (AMD EPYC).", "CCSD(T) in a quadruple-zeta basis, in PySCF, 6 runs (11 atoms): 101 to 1,518 s each on 16 vCPUs (AMD EPYC)."]}